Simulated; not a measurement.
{"fragment": "COOH", "formula": "CHO2", "covered_by": "O*, 12 in the cell, or 8.9 a nm²", "face": "Ru(10-15)", "about": "Part of a network of reactions for the thermal atomic layer deposition of Ru on itself. The slab was cut from the crystal at rev-vdW-DF2's lattice (a = 2.711, c = 4.276 Å), and is 7.2 Å thick, with its lowest 50% of atoms held. It has narrow (0001) terraces, between steps of both close-packed sorts. In rev-vdW-DF2's tests of this slab with Cl, CO and an adatom, a finer k-mesh than the energies' moved an energy of adsorption by up to 0.01 eV (0.6%), a wider cell (where the site was the same) by 0.01 eV (0.6%), and more held layers by 0.13 eV (7.0%), where the percentages are of those energies' mean size.", "method": "Plane-wave PAW DFT in our DFT code. rev-vdW-DF2 made the structures and vibrations, from starts that learned potentials proposed, and r²SCAN+rVV10, optB88-vdW and RPBE are single points on those structures. optB88-vdW is close kin to rev-vdW-DF2, so their agreement shows little. RPBE has no dispersion, so it binds large fragments too weakly, to the slab and to each other. A star marks what is adsorbed. Energies are electronic, with no zero-point energy unless they say so. PET-MAD ran with D3 dispersion. The slab is Ru80, with its lowest 40 atoms held, in a cell of 1.35 nm² by 25 Å, with a dipole correction. Its k-mesh is 2×2 shifted for structures and 3×3 for energies, which are extrapolated from a Gaussian smearing of 0.2 eV. Each energy had a search for lower electronic states. rev-vdW-DF2's also tested for a magnet, and the other methods have spin only where it found one. In a bond or a structure the slab's atoms are marked (s) and the layer's (l), and z is from the slab's highest atom under the layer alone. Atoms count as bonded within 1.22 times the sum of their covalent radii plus 0.1 Å, and hollows of different stacking aren't told apart. Wavenumbers are with the slab held still, so by the reduced mass the stretch of a bond to one of its atoms is too low, by up to about half where that atom is much the lighter. The layer is held still too, so the stretch of a heavy atom's bond to one of its light atoms can be several times too low. The layer's copies are spectators, and whatever the equation names is added to them. Every structure has that same count, which stay whole on the slab but are arranged anew, and its energy is taken against the layer alone, as its own search arranged it, which needn't be the lowest way. What is added can squeeze the spectators into the rest of a small cell, which can cost more than on a wide face at this coverage. Only a metal atom that is added, bare or in a complex, may bond to spectators, and not if one of its ligands is their like. Any other bond to one counts as another species, and so as another step. Whether such a layer would form, or last at a process's temperature, isn't tested here.", "the_layer_alone_in_rev-vdW-DF2": {"copies_by_their_bonds": {"O to 3 Ru": 8, "O to 2 Ru": 4}}, "known_errors": ["Against 9 binding energies of H, O and small molecules on Ru, Rh and Ir, derived from measurements, the mean absolute error was 0.33 eV (29% of the mean size) in rev-vdW-DF2, 0.49 (43%) in r²SCAN+rVV10, 0.33 (29%) in optB88-vdW and 0.29 (25%) in RPBE. In rev-vdW-DF2, all of them were too strong. RPBE's error is mostly that of NH₃ and two alkanes, which it binds too weakly or not at all. In rev-vdW-DF2, 7 differences between them of over 0.2 eV (0.61 on average) were 25% off, and 100% had the right sign. So rev-vdW-DF2 missed our pass mark (0.2 eV and 25%, with differences under 50% off and 85% right in sign). Trends between faces are barely tested. No measured case had a halogen, a precursor or a large ligand, or was on Mo or a compound.", "That check is of clean faces. Among spectators only two values were checked, water's binding among O on Ru and CO's barrier to burning among O on Rh (with 0.44 of a layer, against the measured 0.5), and the mean absolute error was 0.18 eV (20% of the mean size) in rev-vdW-DF2, 0.33 (37%) in r²SCAN+rVV10, 0.18 (21%) in optB88-vdW and 0.27 (30%) in RPBE. These are too few for a pass.", "A lower arrangement may exist. A fragment that is no step's reactant has seldom had such a start.", "Of 161 random states and tops on covered faces, a search twice as long from another seed found one lower by over 0.1 eV for 29 (18%), by 1.12 eV at most, and only a higher one for 25. It found one for 1 of the 2 that had none.", "In 14 random cases with no spin in the narrower cells, VASP's r²SCAN+rVV10 gave the saddles' heights over their two ends within 0.008 eV of this program's on average (1.0% of their mean size), and 0.04 eV at worst."], "search": "The learned potential PET-MAD relaxed 64 starts, and then 32 changes to the lowest. Some were set aside, as it bonded to a spectator (4 starts); it broke up (1 start). Another learned potential relaxed the lowest again. DFT relaxed 3 of the proposed structures.", "reaction": "2 H2O(g) + CH4(g) → COOH* + 3.5 H2(g)", "its_energy_eV": {"covered": {"rev-vdW-DF2": 1.49, "r²SCAN+rVV10": 1.59, "optB88-vdW": 1.4, "RPBE": 2.5, "range": "1.10 eV, 63% of their mean size (0.19 eV without RPBE)", "signs": "agree"}, "clean": {"rev-vdW-DF2": 0.77, "r²SCAN+rVV10": 0.87, "optB88-vdW": 0.69, "RPBE": 1.49}}, "rise_from_the_clean_face_eV": {"rev-vdW-DF2": 0.73, "r²SCAN+rVV10": 0.72, "optB88-vdW": 0.7, "RPBE": 1.02, "range": "0.32 eV, 40% of their mean size (0.03 eV without RPBE)", "signs": "agree"}, "in_rev-vdW-DF2": {"bonded": "O to 1 Ru; C to 1 Ru", "bonded_on_the_clean_face": "O to 1 Ru; C to 1 Ru", "bonds_to_the_slab_Å": {"O1–Ru(s)": [2.17], "C2–Ru(s)": [2.07]}, "own_bonds_Å": {"O1–C2": 1.25, "C2–O3": 1.32, "O3–H4": 0.98}, "bader_charge_e": -0.15, "bader_charges_e": {"O1": -1.04, "C2": 1.35, "O3": -1.06, "H4": 0.6}, "work_function_eV": {"the_layer_alone": 6.38, "with_it": 6.43}, "wavenumbers_cm-1": "104 143 196 263 350 483 568 701 1160 1248 1494 3498", "to_the_nearest_spectators_Å": ["H4–O(l) 2.14", "C2–O(l) 2.47", "C2–O(l) 2.61"], "structure_Å": "O1 0.00 0.00 1.68; C2 -0.24 1.21 1.45; O3 -1.09 1.84 2.24; H4 -1.32 2.70 1.82; Ru(s) 1.09 -0.55 -0.12; Ru(s) 0.79 2.08 -0.12; O(l) -2.19 3.17 -0.08; O(l) -1.95 0.45 -0.17; O(l) 2.24 0.91 0.68"}, "run_times": ["a search for a fragment's layers with the learned potential PET-MAD (112 atoms): 3,385 s on 16 vCPUs (AMD EPYC).", "anneals by molecular dynamics, and relaxations with a learned potential, and not DFT (92 atoms): 122 s on one shared H100.", "relaxations with a learned potential, and not DFT, 2 runs (92 to 96 atoms): 2 to 3 s each on one shared H100.", "rev-vdW-DF2 relaxation of a slab in our DFT code, 8 runs (92 to 96 atoms): 61 to 247 s each on 16 vCPUs (AMD EPYC, Intel Xeon).", "rev-vdW-DF2 single point on a slab in our DFT code, with a search for lower electronic states, 4 runs (92 to 96 atoms): 26 to 1,300 s each on 16 vCPUs (AMD EPYC, Intel Xeon).", "a search for a fragment's poses with the learned potential PET-MAD (84 atoms): 868 s on 16 vCPUs (Intel Xeon).", "a search for a fragment's poses among spectators with the learned potential PET-MAD (96 atoms): 230 s on 16 vCPUs (Intel Xeon).", "r²SCAN+rVV10 single point on a slab in our DFT code, with a search for lower electronic states, 2 runs (92 to 96 atoms): 371 to 730 s each on 16 vCPUs (AMD EPYC, Intel Xeon).", "optB88-vdW single point on a slab in our DFT code, with a search for lower electronic states, 2 runs (92 to 96 atoms): 120 to 192 s each on 16 vCPUs (AMD EPYC, Intel Xeon).", "RPBE single point on a slab in our DFT code, with a search for lower electronic states, 2 runs (92 to 96 atoms): 116 to 131 s each on 16 vCPUs (Intel Xeon).", "rev-vdW-DF2 force constants of an adsorbate by finite differences in our DFT code (96 atoms): 1,657 s on 16 vCPUs (Intel Xeon)."]}